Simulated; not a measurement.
{"formula": "Cs2LiRuBr6", "space_group": "P-3m1", "property": "a calculation that gave no result", "of": {"calculation": "magnetocrystalline anisotropy", "settings": {"functional": "r2SCAN", "self-consistent": false}}, "method": {"name": "magnetocrystalline anisotropy, for the crystal as relaxed in r²SCAN+rVV10", "program": "dft"}, "notes": ["The remaining notes are on the crystal's structure and ground state.", "Without a U, the gap in r²SCAN+rVV10 of a compound with moments on an open d shell can be several times too narrow.", "r²SCAN+rVV10 can choose the wrong magnetic order, or give one to a crystal that really has none."], "caution": "The crystal's structure or ground state is in some doubt; see the notes after the results.", "structure": {"cell": {"a": 7.448, "c": 6.297}, "sites": [["Cs", "2d", "1/3", "2/3", 0.25], ["Li", "1a", 0, 0, 0], ["Ru", "1b", 0, 0, 0.5], ["Br", "6i", 0.1602, 0.8398, 0.7317]], "relaxed_in": "r²SCAN+rVV10", "starting_structure": "a calculated one, made by putting other elements into a structure from the Materials Project or the Crystallography Open Database and relaxing it with the learned potential PET-OMat"}, "ground_state": {"method": "r²SCAN+rVV10", "program": "dft", "energy_above_hull_meV_per_atom": 0, "magnetic_order": "antiferromagnetic", "kind_of_order_is_decided_in_this_method": false}, "notes_on_the_results": {"notes": ["The anisotropy is not settled, since second variation couldn't be solved, and self-consistent runs alone aren't made for an order of so low a symmetry. The finest k-mesh has 36 points, with a smearing of 0.05 eV.", "The remaining notes are on the crystal's structure and ground state.", "The magnetic order is undecided, since the lowest states are too close to rank with confidence.", "In its magnetic order, a distortion shifts atoms by up to 0.02 Å, which is averaged out in the structure that is given.", "The ground state leaves out spin–orbit coupling, which is strong on Ru, and can change or remove the moments, and with them the order and any gap."]}, "run_times": {"this_calculation": ["r²SCAN single point with force-theorem magnetic anisotropy, stopped by an error (20 atoms, 36 k-points, spin-polarised): 1.8 min on 16 vCPUs (Intel Xeon).", "r²SCAN single point (20 atoms, 36 k-points, spin-polarised): 41 s on 16 vCPUs (Intel Xeon).", "pymatgen, Ewald sums of magnetic dipoles: 1 s on 4 vCPUs (AMD EPYC).", "Together these used 40 vCPU-minutes."]}}